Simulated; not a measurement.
{"formula": "SnF4", "space_group": "I4/mmm", "property": "lattice thermal conductivity", "of": {"temperature_K": 300}, "method": {"name": "the phonons' Boltzmann equation with three-phonon, four-phonon and isotope scattering, and wave-like tunnelling between branches, on forces from r²SCAN+rVV10", "program": "The DFT code, phono3py 4.13 and FourPhonon 1.3, with our own scripts for the force constants", "known_error": "In our test of r²SCAN+rVV10 near 300 K on 14 crystals of layers or chains, and none of molecules, it was typically a factor of 1.4 from the measured value, and mostly too high."}, "notes": ["The conductivity is a mean over directions, for the perfect lattice as it is at 0 K, whether or not that survives to this temperature.", "The force constants were fitted to the forces in 102 randomly displaced supercells, with Born charges found by perturbation theory with r²SCAN.", "Across weak bonds the value is the least sure: in three layered crystals, other random supercells moved it by 11 to 24%, and the ratio of the best direction to the worst by up to 37%.", "The strongest bonds set the cubic forces' share, which says little of a loosely held atom.", "The carriers' medians are weighted by the heat that each mode carries, and that of the free path needn't be the product of the other two. These medians follow whichever modes still carry the heat, so more scattering can raise them.", "The carriers' speed along a direction is only its part that way, and the figures that name no direction are of the mean.", "Branches are counted from the lowest at each wavevector.", "The phonons' mesh has 2,366 wavevectors, and a listed mode's share of the heat is that of all its equivalent wavevectors together. The modes nearest Γ also stand for the longer waves that the mesh misses, so their shares, and those of the lowest frequencies, depend on the mesh.", "Tunnelling between branches is in the conductivity, and is left out of the shares of the heat and of the medians.", "The grains' walls are taken to scatter every phonon. The values by axis within one grain have the bulk crystal's tunnelling.", "An element's sites are numbered in the order in which the structure lists them.", "Wavevectors q are in the reciprocal axes of the conventional cell.", "The values leave out spin–orbit coupling.", "The remaining notes are on the crystal's structure and ground state.", "The gap of a halide in r²SCAN+rVV10 is typically 25 to 35% too narrow, by our tests."], "caution": "The crystal's structure or ground state is in some doubt; see the notes after the results.", "structure": {"cell": {"a": 4.062, "c": 7.67}, "sites": [["Sn", "2a", 0, 0, 0], ["F", "4c", 0, 0.5, 0], ["F", "4e", 0, 0, 0.2462]], "relaxed_in": "r²SCAN+rVV10", "starting_structure": "a measured one from the Crystallography Open Database"}, "values": {"conductivity_W_per_m_K": 6.1, "conductivity_by_axis_W_per_m_K": {"a": 8.0, "b": 8.0, "c": 2.1}, "isotopically_pure_conductivity_W_per_m_K": 6.1, "conductivity_in_100_nm_grains_W_per_m_K": 5.2, "conductivity_by_axis_within_one_100_nm_grain_W_per_m_K": {"a": 6.9, "b": 6.9, "c": 1.9}, "frequency_below_which_heat_is_carried_in_100_nm_grains_cm-1": {"50%": 87, "90%": 201}, "percent_of_heat_by_the_lowest_three_branches_in_100_nm_grains": 75, "lattice_thermal_diffusivity_mm2_per_s": 2.2, "isochoric_heat_capacity_MJ_per_m3_K": 2.7, "heat_carriers": {"median_free_path_nm": 12, "median_speed_km_per_s": 5.0, "median_lifetime_ps": 2.3, "percent_of_heat_capacity_that_carries_half_the_heat": 2.9}, "heat_carriers_along_the_best_direction": {"median_speed_km_per_s": 3.8, "median_lifetime_ps": 2.3, "percent_of_heat_capacity_that_carries_half_the_heat": 2.0}, "heat_carriers_along_the_worst_direction": {"median_speed_km_per_s": 1.6, "median_lifetime_ps": 2.8, "percent_of_heat_capacity_that_carries_half_the_heat": 1.8}, "frequency_below_which_heat_is_carried_cm-1": {"50%": 81, "90%": 194}, "percent_of_heat_by_frequency_cm-1": {"0 to 50": 10, "50 to 75": 29, "75 to 100": 21, "100 to 125": 15, "125 to 150": 6, "150 to 175": 6, "175 to 200": 4, "200 to 225": 3, "225 to 250": 2, "over 250": 4}, "percent_of_heat_by_branch": {"1": 17, "2": 34, "3": 27, "4": 3, "5": 3, "6": 4, "7 to 15": 12}, "modes_that_carry_the_most_heat": [{"branch": 3, "at": "q = (1/13, 0, 1/7)", "equivalent_wavevectors": 8, "frequency_cm-1": 51, "speed_km_per_s": 7.3, "lifetime_ps": 8.6, "percent_of_heat": 2.8}, {"branch": 2, "at": "q = (2/13, 1/13, 1/7)", "equivalent_wavevectors": 16, "frequency_cm-1": 56, "speed_km_per_s": 6.5, "lifetime_ps": 5.6, "percent_of_heat": 2.2}, {"branch": 3, "at": "q = (1/13, 0, 0)", "equivalent_wavevectors": 4, "frequency_cm-1": 49, "speed_km_per_s": 7.6, "lifetime_ps": 10, "percent_of_heat": 2.1}, {"branch": 3, "at": "q = (1/13, 1/13, 1/7)", "equivalent_wavevectors": 8, "frequency_cm-1": 55, "speed_km_per_s": 5.6, "lifetime_ps": 9.7, "percent_of_heat": 1.6}, {"branch": 2, "at": "q = (2/13, 1/13, 2/7)", "equivalent_wavevectors": 16, "frequency_cm-1": 61, "speed_km_per_s": 6.2, "lifetime_ps": 4.5, "percent_of_heat": 1.5}, {"branch": 2, "at": "q = (3/13, 1/13, 1/7)", "equivalent_wavevectors": 16, "frequency_cm-1": 61, "speed_km_per_s": 6.1, "lifetime_ps": 4.4, "percent_of_heat": 1.4}, {"branch": 2, "at": "q = (2/13, 1/13, 0)", "equivalent_wavevectors": 8, "frequency_cm-1": 54, "speed_km_per_s": 6.7, "lifetime_ps": 6.3, "percent_of_heat": 1.3}, {"branch": 3, "at": "q = (1/13, 0, 2/7)", "equivalent_wavevectors": 8, "frequency_cm-1": 57, "speed_km_per_s": 6.6, "lifetime_ps": 6.0, "percent_of_heat": 1.2}], "heat_capacity_weighted_anharmonic_linewidth_percent_of_frequency": 3.1, "cubic_forces_at_classical_thermal_displacements_percent_of_harmonic": 18, "four_phonon_percent_of_heat_carrying_phonons_scattering": 15, "tunnelling_percent_of_conductivity": 6}, "ground_state": {"method": "r²SCAN+rVV10", "program": "dft", "energy_above_hull_meV_per_atom": 0, "magnetic_order": "none"}, "notes_on_the_results": {"notes": ["The conductivity would be 19% higher without four-phonon scattering, and unchanged in the relaxation-time approximation.", "Our own correction for the longest sound waves, which phono3py's mesh samples poorly, gives 5% of the conductivity.", "Tunnelling isn't calculated again for the mean values without four-phonon scattering, with one isotope of each element and in grains, but is held at 0.37 W/(m K).", "By the fitted force constants, the lowest optical mode at Γ is 140 cm⁻¹, moving the atoms mostly perpendicular to c, with 71% of its kinetic energy on F (65% on F2) and 29% on Sn; and the lowest mode of the waves that double the cell, at the zone-boundary point q = (0, 0, 1), is 52 cm⁻¹, moving the atoms mostly perpendicular to c, with 84% of its kinetic energy on Sn and 16% on F (11% on F1).", "A separate calculation of its harmonic spectrum, by frozen waves, found no imaginary mode at its own wavevectors.", "The remaining notes are on the crystal's structure and ground state.", "Learned potentials relaxed some other structures of this formula and put them higher, and DFT didn't calculate them, so one may still be lower."]}, "run_times": {"this_property": ["Drawing of randomly displaced supercells: 1 s on 4 vCPUs (AMD EPYC).", "r²SCAN+rVV10 single point, 104 runs: from 6 s (20 atoms, 12 k-points) to 17 s (30 atoms, 12 k-points) on 4 vCPUs (AMD EPYC), summing to 18 min.", "r²SCAN+rVV10 single point, 2 runs (30 atoms, 20 k-points): 7 to 8 s each on 16 vCPUs (AMD EPYC).", "r²SCAN DFPT permittivity and Born charges with their ground state (5 atoms, 128 k-points, further k-points of its own for the field's response): 8 s on 4 vCPUs (AMD EPYC).", "phono3py and FourPhonon, phonon Boltzmann transport with three-phonon scattering and randomly sampled four-phonon processes, after a fit of force constants to given forces (5 atoms, 2,366 three-phonon q-points): 2.6 min on 16 vCPUs (AMD EPYC).", "Together these used 2.0 vCPU-hours."]}}